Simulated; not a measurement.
{"reaction": "Zn(nPr)2 → ZnH(nPr) + propene", "what": "β-Hydride elimination from nPr in dipropylzinc, in the gas", "ligands": {"nPr": "propyl"}, "about": "Each species is calculated as one uncharged molecule in vacuum, in its lowest form found, whatever its form in a real solid, liquid or vapour. Molecules are chosen to fill series, and some have never been made.", "series": ["β-Hydride elimination from nPr in M(nPr)2, in the gas", "β-Hydride elimination from X in ZnX2, in the gas", "β-Hydride elimination from nPr in Zn(nPr)Z, in the gas"], "method": {"program": "The DFT code, in Gaussian basis sets, with all electrons and scalar relativity (X2C).", "structures": "Shapes, conformers and spins were searched with the learned potential OrbMol-v2. The lowest few of each spin were then relaxed in PBE0-D3(BJ), which also gave the harmonic vibrations. That used x2c-TZVPPall on C and H, and the energies' basis on other atoms.", "energies": "Single points on those structures, each with a search for lower electronic states, in x2c-TZVPPall (quadruple zeta from K on) with added diffuse functions, and with no counterpoise correction. Open shells are unrestricted, and so is a singlet where that lowers it. Each species has the spin that is lowest in ωB97M-V, which is the main method. ωB97M(2) is a double hybrid.", "CCSD(T)": "On restricted Hartree–Fock orbitals, in x2c-TZVPPall, plus MP2's change on going to x2c-QZVPPall with added diffuse functions. Hf to Hg instead have cc-pwCVTZ-PP and cc-pwCVQZ-PP, with core potentials. The valence is correlated, with any shells just under it, and the rest is frozen. It isn't extrapolated to a complete basis.", "thermal_terms": "An ideal gas at 1 bar, of rigid rotors with PBE0-D3(BJ)'s unscaled harmonic vibrations. The entropy of modes under about 100 cm⁻¹ is damped by Grimme's formula. Only one conformer counts, so entropies and free energies of floppy molecules are rough. All the methods share these terms, and the spin–orbit shift.", "charges_and_bond_orders": "Intrinsic charges and spin populations come from the DFT code's own form of intrinsic atomic orbitals, and bond orders are Wiberg–Mayer indices in similar orbitals.", "spin_orbit_coupling": "Only degenerate radicals' first-order lowering is counted, from their PBE0 orbitals, or for a free atom from the DFT code's built-in PBE atom."}, "check_against_measurements": "This kind of step is unchecked, as the check had no such case. On 16 measured enthalpies of reductive elimination (of H2, CH4, SiH4 or a halogen, mostly from groups 13 and 14), ωB97M-V is off by a mean of 11 kJ/mol (3.7%), and passes the marks that were set beforehand.", "check_of_the_search": "Of 139 random reactions that were searched again, with 2.5 times the effort and other random starts, 0 of 263 species and 2 of 32 saddles came out over 4 kJ/mol lower. The largest fall in a barrier was 41 kJ/mol (13%). The reaction enthalpies moved by a mean of 0.1 kJ/mol (0.04%). That leaves out 1 whose repeat hadn't ended.", "products_less_reactants": {"enthalpy_at_298_K_kJ_per_mol": {"ωB97M-V": 92.2, "PBE0-D3(BJ)": 104.9, "r²SCAN-D4": 97.5, "ωB97M(2)": 97.8, "CCSD(T)": 100.9}, "agreement": "The 5 values agree on its sign. They span 13 kJ/mol, or 14% of ωB97M-V's.", "its_parts_kJ_per_mol": {"ωB97M-V electronic energy": 109.2, "spin–orbit shift": 0.0, "PBE0-D3(BJ) zero-point energy": -18.0, "heating to 298 K": 1.1}, "PBE0-D3(BJ)_entropy_at_298_K_J_per_mol_K": 175, "ωB97M-V_Gibbs_energy_at_1_bar_kJ_per_mol": {"298 K": 40, "500 K": 2, "700 K": -36}, "D3(BJ)_dispersion's_part_of_PBE0's_value_kJ_per_mol": 10.3}, "barrier": {"path": "One step, in the reactant's spin, in which a hydrogen moves from the ligand's β carbon to the centre, through a four-membered ring. No other mechanism was searched, and one may be faster.", "search": "It's the lowest found in 32 tries with the learned potential OrbMol-v2, refined in PBE0-D3(BJ). Only the potential's own saddle, which lies close by, was followed downhill to both sides.", "check_against_measurements": "This reaction counts as unchecked, as the check had too few cases like it. A check on 9 measured activation energies (of β-hydride elimination from alkyls of B, Al and Ga, and of the decay of SiH4, Si2H6 and GeH4) missed its marks, as only 5 gave a saddle in PBE0. With ωB97M-V added for such saddles, 9 of the same cases give one, and ωB97M-V is off by a mean of 10 kJ/mol (6.3%), and most on Si2H6, whose saddle lies under its products. Its changes between like molecules are 83% off, and too few are clear for a verdict.", "from_the_separate_reactants_to_the_saddle_without_tunnelling": {"enthalpy_at_298_K_kJ_per_mol": {"ωB97M-V": 178.9, "PBE0-D3(BJ)": 174.5, "r²SCAN-D4": 159.9, "ωB97M(2)": 180.2, "CCSD(T)": 177.8}, "agreement": "The 5 values agree on its sign. They span 20 kJ/mol, or 11% of ωB97M-V's.", "its_parts_kJ_per_mol": {"ωB97M-V electronic energy": 194.8, "spin–orbit shift": 0.0, "PBE0-D3(BJ) zero-point energy": -15.0, "heating to 298 K": -0.9}, "PBE0-D3(BJ)_entropy_at_298_K_J_per_mol_K": -3, "ωB97M-V_Gibbs_energy_at_1_bar_kJ_per_mol": {"298 K": 180, "500 K": 180, "700 K": 179}, "D3(BJ)_dispersion's_part_of_PBE0's_value_kJ_per_mol": -0.1}, "saddle_in_PBE0-D3(BJ)": {"imaginary_wavenumber_cm⁻¹": 746, "breaking": [{"bond": "C–H", "length_Å": 1.68, "order": 0.41}, {"bond": "Zn–C", "length_Å": 2.092, "order": 0.2}], "forming": [{"bond": "Zn–H", "length_Å": 1.665, "order": 0.16}], "moving_hydrogen's_intrinsic_charge_e": -0.41, "centre's_intrinsic_charge_e": 1.31, "atoms_Å": "Zn 0.000 0.000 0.000; C -1.058 -1.778 2.428; C -0.979 -1.728 0.930; C -1.873 -0.911 0.192; H -1.198 -0.782 2.851; H -1.930 -2.377 2.705; H -0.167 -2.220 2.872; H 0.629 -1.242 0.913; H -0.662 -2.654 0.462; H -2.530 -0.241 0.734; H -2.214 -1.241 -0.781; C 1.863 2.406 1.331; C 2.083 2.050 -0.129; C 0.817 1.564 -0.820; H 2.771 2.791 1.800; H 1.544 1.526 1.900; H 1.085 3.167 1.435; H 2.477 2.930 -0.652; H 2.862 1.284 -0.197; H 1.016 1.307 -1.865; H 0.065 2.359 -0.840"}}, "rates": {"method": "Transition-state theory for this one path, with no tunnelling or recrossing. It's capped where the step or its reverse would outrun the collisions of hard spheres 5 Å across. It's the forward rate alone, in the high-pressure limit, so a small molecule at a reactor's pressure can be far slower, and a surface far faster. The rates aren't checked against measurements, and an error of 10 kJ/mol changes one 8-fold at 300 °C. The methods share their entropies, whose error can be tenfold too, and isn't in the spread.", "200 °C": {"log10_of_the_rate_per_s": {"ωB97M-V": -6.8, "PBE0-D3(BJ)": -6.4, "r²SCAN-D4": -4.7, "ωB97M(2)": -7.0, "CCSD(T)": -6.7}, "spread_across_methods_in_powers_of_ten": 2.2, "in_ωB97M-V": {"set_by": "the saddle", "ΔH_kJ_per_mol": 179, "log10_of_the_prefactor_of_exp(−ΔH/RT)_per_s": 12.9}}, "300 °C": {"log10_of_the_rate_per_s": {"ωB97M-V": -3.3, "PBE0-D3(BJ)": -2.9, "r²SCAN-D4": -1.5, "ωB97M(2)": -3.4, "CCSD(T)": -3.2}, "spread_across_methods_in_powers_of_ten": 1.8, "in_ωB97M-V": {"set_by": "the saddle", "ΔH_kJ_per_mol": 179, "log10_of_the_prefactor_of_exp(−ΔH/RT)_per_s": 13.1}}, "400 °C": {"log10_of_the_rate_per_s": {"ωB97M-V": -0.8, "PBE0-D3(BJ)": -0.4, "r²SCAN-D4": 0.7, "ωB97M(2)": -0.9, "CCSD(T)": -0.7}, "spread_across_methods_in_powers_of_ten": 1.6, "in_ωB97M-V": {"set_by": "the saddle", "ΔH_kJ_per_mol": 179, "log10_of_the_prefactor_of_exp(−ΔH/RT)_per_s": 13.1}}}, "species": [{"species": "Zn(nPr)2", "name": "dipropylzinc", "formula": "C6H14Zn", "spin": "singlet", "starts_relaxed": {"by the learned potential": 32, "by DFT, until clearly higher": 3}, "in_PBE0-D3(BJ)": {"bonds_to_the_centre": [{"ligand": "nPr", "count": 2, "distances_Å": {"Zn–C": 1.944}, "bond_order": 0.54, "relaxed_force_constant_N_per_m": 214, "ligand's_intrinsic_charge_e": -0.57}], "angles_degrees": {"C–Zn–C": [178]}, "centre's_charge_e": {"intrinsic": 1.14, "Bader": 0.8}, "dipole_moment_D": 0.16, "highest_filled_level_eV": -6.5, "orbital_gap_eV": 6.24, "zero_point_energy_kJ_per_mol": 487.8, "entropy_at_298_K_J_per_mol_K": 422, "strongest_harmonic_infrared_bands_[cm⁻¹,km/mol]": [[3011, 64], [3022, 125], [3070, 49], [3091, 139], [3115, 69]], "atoms_Å": "Zn 0.000 0.000 0.000; C -1.253 -2.548 -1.680; C -1.028 -2.719 -0.187; C -1.191 -1.416 0.595; H -2.245 -2.136 -1.880; H -0.521 -1.859 -2.117; H -1.170 -3.495 -2.218; H -1.726 -3.477 0.189; H -0.028 -3.133 -0.021; H -1.030 -1.589 1.664; H -2.224 -1.060 0.503; C 2.722 -0.283 -1.839; C 1.918 1.002 -1.948; C 1.212 1.376 -0.646; H 3.252 -0.514 -2.765; H 2.077 -1.139 -1.609; H 3.464 -0.213 -1.038; H 2.590 1.811 -2.260; H 1.186 0.898 -2.755; H 0.656 2.311 -0.770; H 1.958 1.574 0.133"}}, {"species": "ZnH(nPr)", "name": "hydrido(propyl)zinc", "formula": "C3H8Zn", "spin": "singlet", "starts_relaxed": {"by the learned potential": 32, "by DFT, until clearly higher": 2}, "in_PBE0-D3(BJ)": {"bonds_to_the_centre": [{"ligand": "H", "count": 1, "distances_Å": {"Zn–H": 1.53}, "bond_order": 0.54, "relaxed_force_constant_N_per_m": 216, "ligand's_intrinsic_charge_e": -0.52}, {"ligand": "nPr", "count": 1, "distances_Å": {"Zn–C": 1.942}, "bond_order": 0.51, "relaxed_force_constant_N_per_m": 217, "ligand's_intrinsic_charge_e": -0.56}], "angles_degrees": {"C–Zn–H": [179]}, "centre's_charge_e": {"intrinsic": 1.08, "Bader": 0.76}, "dipole_moment_D": 0.75, "highest_filled_level_eV": -7.07, "orbital_gap_eV": 6.59, "zero_point_energy_kJ_per_mol": 260.4, "entropy_at_298_K_J_per_mol_K": 332, "strongest_harmonic_infrared_bands_[cm⁻¹,km/mol]": [[472, 46], [685, 50], [1923, 263], [3025, 58], [3094, 60]], "atoms_Å": "Zn 0.000 0.000 0.000; H 0.110 0.055 -1.525; C 2.311 0.346 2.361; C 1.102 -0.521 2.671; C -0.160 -0.074 1.934; H 3.189 0.042 2.934; H 2.109 1.395 2.591; H 2.578 0.291 1.300; H 0.927 -0.508 3.753; H 1.332 -1.562 2.422; H -1.001 -0.729 2.185; H -0.450 0.926 2.279"}}, {"species": "propene", "name": "propene", "formula": "C3H6", "smiles": "C=CC", "spin": "singlet"}], "run_times": ["search over shapes, conformers and spins, with the learned potential OrbMol-v2, 3 runs (9 to 21 atoms): 18 to 108 s each on 4 vCPUs (AMD EPYC).", "PBE0-D3(BJ) relaxations and vibrations, in the DFT code (21 atoms): 289 s on 8 vCPUs (AMD EPYC).", "single points in four functionals, with PBE0's charges and bond orders, in the DFT code, 2 runs (21 atoms): 111 to 141 s each on 8 vCPUs (AMD EPYC).", "PBE0-D3(BJ) relaxations and vibrations, in the DFT code, 2 runs (9 to 12 atoms): 12 to 122 s each on 4 vCPUs (AMD EPYC).", "single points in four functionals, with PBE0's charges and bond orders, in the DFT code, 2 runs (9 to 12 atoms): 27 to 110 s each on 4 vCPUs (AMD EPYC).", "CCSD(T) in a triple-zeta basis, and MP2 in a quadruple-zeta one, in the DFT code, 3 runs (12 to 21 atoms): 52 to 836 s each on 16 vCPUs (AMD EPYC).", "CCSD(T) in a triple-zeta basis, and MP2 in a quadruple-zeta one, in the DFT code (9 atoms): 7 s on 8 vCPUs (AMD EPYC).", "search for the saddle point, with the learned potential OrbMol-v2 (21 atoms): 457 s on 4 vCPUs (AMD EPYC).", "PBE0-D3(BJ) saddle search and vibrations, in the DFT code (21 atoms): 140 s on 8 vCPUs (AMD EPYC)."]}